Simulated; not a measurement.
{"formula": "Hf2TiCo2Si3", "space_group": "Cmcm", "property": "electric field gradients and quadrupole couplings", "method": {"name": "r²SCAN", "program": "dft", "known_error": "In our tests on 74 crystals, none a known magnet or with a U, 83 quadrupole couplings lay typically 10% from the measured ones, but small ones can be far off, and in four salts with nearly degenerate d orbitals Fe's Mössbauer splittings were mostly 1.6 to 3 times too large."}, "notes": ["The gradients are for atoms at rest. Vzz is the tensor's principal value of largest size. A coupling is the size of eQVzz/h, for the isotope's tabulated quadrupole moment Q (Stone, IAEA, INDC(NDS)-0833, 2021). A site's number counts its element's sites in the structure's order.", "Spin–orbit coupling is left out, which can move the gradients at and beside Hf. In our tests it moved some heavy elements' by next to nothing, and Bi's in Bi₂Se₃ by over half.", "The gradients are those of the magnetic state, whose order, uneven filling of the orbitals or slight distortion can give a site a gradient or an asymmetry that the structure's symmetry forbids. Where it makes a site's atoms differ, the largest is given. An NQR line leaves out the hyperfine field of that order, which would split it.", "The remaining notes are on the crystal's structure and ground state.", "r²SCAN puts the magnetic metals Cr, Fe and Co too low in energy beside many of their compounds, so one that has been made can seem unstable, most of all where that element is among its competing phases.", "r²SCAN can give a metal moments that are too large, or that the real one lacks, and can choose the wrong order."], "caution": "Some of these results are doubtful; see the notes after them.", "values": {"sites": {"Hf": {"Vzz_1e21_V_per_m2": 9.3, "asymmetry": 0.17, "isotope": "177Hf", "quadrupole_coupling_size_MHz": 758, "highest_NQR_line_MHz": 162}, "Ti": {"Vzz_1e21_V_per_m2": 2.62, "asymmetry": 0.91, "isotope": "49Ti", "quadrupole_coupling_size_MHz": 15.7, "highest_NQR_line_MHz": 3.06}, "Co": {"Vzz_1e21_V_per_m2": -3.94, "asymmetry": 0.93, "Vzz_axis": "at 59° to its shortest bond (to Si)", "isotope": "59Co", "quadrupole_coupling_size_MHz": 40.0, "highest_NQR_line_MHz": 7.78}, "Si1": {"Vzz_1e21_V_per_m2": 1.92, "asymmetry": 0.22}, "Si2": {"Vzz_1e21_V_per_m2": 2.26, "asymmetry": 0.74}}}, "structure": {"cell": {"a": 3.834, "b": 9.699, "c": 12.536}, "sites": [["Hf", "8f", 0, 0.0771, 0.1179], ["Ti", "4c", 0, 0.3681, 0.25], ["Co", "8f", 0, 0.2185, 0.581], ["Si", "4c", 0, 0.6745, 0.25], ["Si", "8f", 0, 0.389, 0.0454]], "relaxed_in": "r²SCAN", "starting_structure": "a calculated one, made by putting other elements into a structure from the Materials Project or the Crystallography Open Database and relaxing it with the learned potential PET-OMat"}, "ground_state": {"method": "r²SCAN", "program": "dft", "energy_above_hull_meV_per_atom": 23, "magnetic_order": "antiferromagnetic", "kind_of_order_is_decided_in_this_method": false}, "notes_on_the_results": {"notes": ["By Löwdin's projections, Co's d orbitals hold 7.98 electrons, and dxy + dx²−y² − (dxz + dyz)/2 − dz² is −0.08, with z along the axis of Vzz. These counts move charge from anions to cations, so they compare only between sites with like neighbours, and to about 0.03 electron. A positive imbalance makes Vzz more positive, but uneven p orbitals, which aren't counted, often outweigh it.", "At Hf, Ti, Si1 and Si2, a coarser mesh of k-points may change the gradient by up to a quarter, or by 0.04 × 10²¹ V/m² where it is small.", "Where the asymmetry is near 1, Vzz's sign and axis say little.", "The remaining notes are on the crystal's structure and ground state.", "The magnetic order is undecided, since the lowest states are too close to rank with confidence."]}, "run_times": {"this_property": ["r²SCAN single point with electric field gradients, 2 runs (32 atoms, spin-polarised): 2.5 min (144 k-points) and 3.9 min (216 k-points) on 16 vCPUs (AMD EPYC).", "r²SCAN single point (32 atoms, 240 k-points, spin-polarised): 4.3 min on 16 vCPUs (AMD EPYC).", "Together these used 2.8 vCPU-hours."]}}